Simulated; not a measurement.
{"formula": "Ba2ScCl7", "space_group": "P2_1", "property": "spin–orbit splittings at the band edges", "method": {"name": "r²SCAN with spin–orbit coupling", "program": "dft", "known_error": "In our tests on 11 semiconductors with no atom heavier than tellurium, r²SCAN's split-off energies were typically 5% under the measured ones (in Carrier and Wei, arXiv:cond-mat/0403409), while its gaps are usually too narrow, and its spin splittings have had only one test against measurement (Sakano et al., arXiv:1205.3005)."}, "notes": ["The bands, and so the gap, were made self-consistent with spin–orbit coupling, with no atom moved.", "The remaining notes are on the crystal's structure and ground state.", "The gap of a halide in r²SCAN+rVV10 is typically 25 to 35% too narrow, by our tests."], "values": {"r²SCAN_gap_without_the_coupling_eV": 3.94, "r²SCAN_gap_with_the_coupling_eV": 3.94, "valence_top_at": "Γ", "conduction_bottom_at": "Γ", "valence_spin_splitting_meV": 0, "valence_spin_splitting_coefficient_α_eV_Å": "under 0.05", "conduction_spin_splitting_meV": 0, "conduction_spin_splitting_coefficient_α_eV_Å": "under 0.05"}, "structure": {"cell": {"a": 6.849, "b": 13.428, "c": 12.022, "beta": 95.34}, "sites": [["Ba", "2a", 0.1986, 0, 0.2704], ["Ba", "2a", 0.2273, 0.7687, 0.885], ["Ba", "2a", 0.251, 0.4158, 0.3794], ["Ba", "2a", 0.2658, 0.1763, 0.7529], ["Sc", "2a", 0.2854, 0.7092, 0.458], ["Sc", "2a", 0.3113, 0.4745, 0.9522], ["Cl", "2a", 0.0096, 0.8308, 0.4131], ["Cl", "2a", 0.0229, 0.5771, 0.9779], ["Cl", "2a", 0.0393, 0.5862, 0.4984], ["Cl", "2a", 0.0689, 0.3368, 0.8973], ["Cl", "2a", 0.1241, 0.9661, 0.7685], ["Cl", "2a", 0.1325, 0.2184, 0.2725], ["Cl", "2a", 0.2533, 0.6484, 0.2607], ["Cl", "2a", 0.2923, 0.5404, 0.7586], ["Cl", "2a", 0.3684, 0.7774, 0.6421], ["Cl", "2a", 0.3811, 0.4037, 0.1377], ["Cl", "2a", 0.4258, 0.8623, 0.1084], ["Cl", "2a", 0.4452, 0.0822, 0.5173], ["Cl", "2a", 0.4625, 0.1172, 0.9978], ["Cl", "2a", 0.4861, 0.3386, 0.6079]], "relaxed_in": "r²SCAN+rVV10", "starting_structure": "a calculated one from the Materials Project"}, "ground_state": {"method": "r²SCAN+rVV10", "program": "dft", "energy_above_hull_meV_per_atom": 8, "magnetic_order": "none"}, "notes_on_the_results": {"notes": ["Without the coupling, neither edge is a threefold level that lies clear of the other bands, so no split-off energy is given.", "Spins at the valence edge: the band's two branches lie within 1 meV of each other. Near Γ they have no splitting that is linear in k, or one with a coefficient under 0.05 eV Å. The fit gives about 0.014, which is too small to be resolved here.", "Spins at the conduction edge: the band's two branches lie within 1 meV of each other. Near Γ they have no splitting that is linear in k, or one with a coefficient under 0.05 eV Å."]}, "run_times": {"this_property": ["r²SCAN single point, 2 runs (40 atoms): 12 s (12 k-points) and 29 s (45 k-points) on 16 vCPUs.", "r²SCAN single point with band energies, 2 runs (40 atoms, 12 k-points): 18 s (bands at 10 k-points) and 40 s (bands at 32 k-points) on 16 vCPUs (AMD EPYC).", "r²SCAN+SOC single point with band energies (40 atoms, 12 k-points, with a search for the band edges over many further k-points): 7.8 min on 16 vCPUs (AMD EPYC).", "Together these used 2.5 vCPU-hours."]}}